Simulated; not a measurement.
{"material": "amorphous Al₄₅Mg₂₉Hf₁₄Si₁₂ oxide", "family": "amorphous high-κ oxides", "design": {"base": "Al", "second": "Hf", "second_percent": 14, "third": "Si", "third_percent": 12, "fourth": "Mg", "fourth_percent": 29, "nitrogen": 0}, "nominal_atomic_percent": {"Al": 18.11, "Hf": 5.63, "Mg": 11.67, "O": 59.76, "Si": 4.83}, "method": "One cell of this glass, which learned potentials quenched from the melt and DFT then relaxed. One cell's values scatter about the glass's. Springs kept the hot anions from pairing. So fast a quench leaves more disorder than a real glass has, and the composition may really crystallise or unmix. VASP then calculated the cells in r²SCAN+rVV10 at one k-point, without spin. A cell counts as relaxed if no force is over 0.15 eV/Å. A learned potential proposes how the ions follow a strain or a field, and directions in which it slides are pinned. That can leave one cell's modulus a fifth too high. The moduli are Voigt's averages, an upper bound. Neighbours are counted within 1.32 times the cation's usual distance to its three nearest anions, and their means are over the cations. The mean bond length averages each kind of bond's median. The formation energy is from the elements' crystals and molecules, whose runs had their own cutoff and k-meshes, with no correction. The electrons' responses are plain r²SCAN's. The spectrum is of independent electrons on a finer mesh, with the empty bands raised by HSE06's shift. Tauc's line is fitted where α is 30,000 to 200,000 per cm, and no gap is given where it ends well below the cells' lowest transitions. The index is at 633 nm, from ε∞ in a finite field, with that spectrum's dispersion.", "check_against_measurements": {"summary": "Against measurements on dense films and bulk glasses of oxides and oxynitrides, this method's mean error, and its root-mean-square error in a change, were: density 1% low and 5% (45 cases); Young's modulus 18% low and 21% (29 cases); index 1% high and 3% (34 cases); dielectric constant κ 3% low and 37% (76 cases); Tauc gap 13% low and 23% (31 cases, and 1 with no value). Over amorphous materials of all sorts, they were 1% high and 2% for 50 bond lengths, and 1% high and 13% for 53 coordination numbers. No formation energy or thermal conductivity was compared.", "properties": {"density": {"bar": "met", "least_change_taken_as_resolved": "12%"}, "Young's modulus": {"bar": "missed, with an error in a change of 21% (23% among films), against a bar of 11% and 64% for predicting no change", "least_change_taken_as_resolved": "26%"}, "refractive index": {"bar": "missed, with an error in a change of 4.1% among films, against a bar of 3.5% and 19% for predicting no change", "least_change_taken_as_resolved": "7%"}, "dielectric constant κ": {"bar": "missed, with an error in a change of 37% (45% among films), against a bar of 15% and 90% for predicting no change", "least_change_taken_as_resolved": "57%"}, "Tauc gap": {"bar": "missed, with an error in a change of 23%, against a bar of 9% and 39% for predicting no change", "least_change_taken_as_resolved": "26%"}, "mean bond length": {"bar": "missed, with an error in a change of 2.7% among films, against a bar of 2% and 22% for predicting no change", "least_change_taken_as_resolved": "4%"}, "mean coordination number": {"bar": "missed, with an error in a change of 13% (15% among films), against a bar of 10% and 69% for predicting no change", "least_change_taken_as_resolved": "17%"}}}, "atoms_in_the_cell": {"Al": 18, "Hf": 5, "Mg": 11, "O": 58, "Si": 5}, "density_g_per_cm3": 3.979, "youngs_modulus_gpa": 125.764, "mean_coordination": 4.718, "mean_bond_length_angstrom": 1.892, "formation_energy_ev_per_atom": -3.197, "static_dielectric_constant": 8.879, "refractive_index": 1.698, "tauc_gap_ev": 5.986, "bulk_modulus_gpa": 103.982, "shear_modulus_gpa": 48.43, "electronic_dielectric_constant": 2.832, "hse06_gap_between_levels_at_gamma_ev": 5.327, "failures": [], "structure_from_the_learned_potential": {"cubic_cell_side_angstrom": 10.43, "positions_angstrom": {"Al": [[2.774, 9.569, 7.098], [6.038, 6.423, 6.696], [9.454, 3.888, 0.842], [3.791, 3.064, 2.603], [1.116, 0.979, 6.322], [8.68, 3.925, 4.083], [1.665, 2.004, 0.949], [8.259, 8.817, 5.991], [4.267, 3.233, 9.825], [4.855, 4.263, 5.512], [9.37, 6.696, 3.821], [1.758, 8.72, 9.927], [0.334, 5.851, 9.646], [6.69, 10.225, 9.688], [1.169, 4.919, 2.497], [8.778, 1.856, 6.448], [4.238, 5.52, 0.789], [4.239, 5.927, 3.422]], "Hf": [[0.538, 4.695, 6.139], [5.048, 8.511, 4.758], [2.845, 5.916, 7.995], [4.445, 8.692, 1.397], [7.407, 3.939, 8.19]], "Mg": [[0.707, 2.629, 3.709], [6.755, 2.48, 0.902], [3.973, 0.606, 9.233], [8.329, 0.751, 3.882], [0.932, 8.088, 5.429], [10.374, 2.983, 8.661], [5.067, 8.298, 8.92], [1.954, 7.601, 2.545], [10.086, 9.838, 8.14], [9.672, 0.42, 0.716], [5.73, 1.135, 6.701]], "O": [[9.807, 3.71, 2.65], [0.475, 6.511, 3.017], [4.546, 2.502, 5.777], [5.554, 5.861, 2.15], [6.195, 4.649, 6.611], [8.021, 6.512, 2.743], [9.315, 3.637, 7.015], [9.411, 8.031, 4.949], [8.328, 0.116, 5.759], [9.066, 2.373, 4.75], [0.855, 0.906, 4.567], [7.654, 4.251, 1.306], [4.166, 4.216, 3.871], [5.592, 9.499, 2.904], [9.336, 5.311, 4.972], [3.889, 7.702, 3.237], [7.08, 8.46, 9.573], [1.663, 7.042, 9.38], [5.585, 0.144, 4.987], [9.352, 6.868, 9.622], [5.638, 10.296, 8.218], [4.19, 1.407, 2.96], [7.272, 2.145, 7.279], [2.885, 0.846, 6.784], [3.616, 4.89, 9.645], [5.153, 10.103, 0.215], [4.655, 3.672, 1.175], [7.312, 6.279, 8.062], [7.82, 0.843, 0.033], [6.816, 1.441, 2.833], [0.058, 2.305, 0.251], [1.595, 2.764, 6.495], [3.076, 9.286, 8.802], [6.082, 3.232, 9.546], [3.403, 4.411, 6.719], [1.305, 4.36, 4.34], [8.778, 8.508, 7.658], [10.156, 1.245, 7.472], [4.594, 6.887, 7.683], [8.913, 3.992, 9.555], [1.355, 0.667, 2.009], [1.045, 9.555, 6.759], [0.333, 9.711, 9.908], [2.902, 5.74, 2.074], [0.426, 5.029, 0.764], [1.368, 8.978, 3.736], [0.985, 4.738, 8.362], [1.466, 6.475, 6.453], [2.509, 8.756, 1.077], [7.008, 4.313, 3.785], [6.668, 7.996, 5.937], [3.096, 1.895, 0.009], [2.033, 3.197, 2.226], [9.572, 10.313, 2.714], [3.5, 8.685, 5.853], [5.003, 6.284, 5.045], [3.978, 2.409, 8.262], [4.662, 7.191, 0.167]], "Si": [[8.15, 7.482, 8.796], [0.689, 10.325, 3.253], [3.268, 2.634, 6.814], [5.529, 0.665, 3.415], [7.055, 5.255, 2.456]]}}, "structure_relaxed_by_dft": {"cubic_cell_side_angstrom": 10.424, "positions_angstrom": {"Al": [[2.773, 9.562, 7.094], [6.036, 6.412, 6.688], [9.451, 3.888, 0.839], [3.79, 3.065, 2.594], [1.11, 0.975, 6.326], [8.683, 3.922, 4.08], [1.665, 2.001, 0.945], [8.251, 8.809, 5.989], [4.265, 3.234, 9.819], [4.837, 4.267, 5.505], [9.371, 6.701, 3.819], [1.76, 8.716, 9.926], [0.33, 5.844, 9.64], [6.681, 10.217, 9.68], [1.172, 4.91, 2.494], [8.77, 1.851, 6.444], [4.235, 5.521, 0.779], [4.242, 5.926, 3.415]], "Hf": [[0.544, 4.686, 6.134], [5.046, 8.506, 4.759], [2.844, 5.919, 7.99], [4.448, 8.679, 1.403], [7.406, 3.938, 8.18]], "Mg": [[0.714, 2.611, 3.684], [6.748, 2.475, 0.9], [3.975, 0.607, 9.23], [8.325, 0.749, 3.882], [0.933, 8.083, 5.432], [10.368, 2.977, 8.655], [5.055, 8.295, 8.91], [1.959, 7.59, 2.54], [10.079, 9.831, 8.14], [9.65, 0.413, 0.713], [5.721, 1.139, 6.7]], "O": [[9.802, 3.706, 2.643], [0.486, 6.499, 3.027], [4.538, 2.504, 5.769], [5.554, 5.865, 2.142], [6.18, 4.638, 6.61], [8.024, 6.516, 2.737], [9.307, 3.631, 7.009], [9.406, 8.037, 4.942], [8.322, 0.115, 5.76], [9.065, 2.369, 4.746], [0.843, 0.899, 4.576], [7.653, 4.247, 1.297], [4.164, 4.215, 3.86], [5.6, 9.492, 2.904], [9.34, 5.311, 4.966], [3.892, 7.702, 3.238], [7.071, 8.455, 9.562], [1.661, 7.039, 9.376], [5.577, 0.143, 4.991], [9.347, 6.869, 9.63], [5.629, 10.289, 8.211], [4.178, 1.406, 2.962], [7.264, 2.142, 7.274], [2.881, 0.847, 6.79], [3.607, 4.889, 9.633], [5.15, 10.097, 0.22], [4.652, 3.678, 1.17], [7.315, 6.267, 8.051], [7.81, 0.848, 0.032], [6.812, 1.445, 2.837], [0.055, 2.302, 0.255], [1.584, 2.76, 6.5], [3.074, 9.276, 8.799], [6.08, 3.224, 9.539], [3.377, 4.412, 6.707], [1.304, 4.337, 4.335], [8.774, 8.499, 7.653], [10.145, 1.242, 7.474], [4.6, 6.874, 7.681], [8.919, 4.007, 9.543], [1.365, 0.691, 2.035], [1.041, 9.549, 6.763], [0.343, 9.72, 9.905], [2.904, 5.74, 2.069], [0.434, 5.027, 0.765], [1.373, 8.964, 3.734], [0.986, 4.734, 8.357], [1.457, 6.477, 6.45], [2.512, 8.756, 1.077], [7.012, 4.316, 3.779], [6.67, 7.978, 5.925], [3.103, 1.891, 0.013], [2.037, 3.207, 2.207], [9.566, 10.304, 2.711], [3.5, 8.67, 5.859], [4.998, 6.273, 5.044], [3.973, 2.418, 8.257], [4.658, 7.188, 0.155]], "Si": [[8.144, 7.476, 8.794], [0.691, 10.314, 3.258], [3.258, 2.634, 6.81], [5.521, 0.665, 3.417], [7.057, 5.259, 2.445]]}}, "run_times": ["melt and quench on the learned potential PET-MAD-S 1.6 (with VASP's single points, to correct its pressure), 6 runs (97 to 102 atoms): 6,271 to 9,465 s each on 4 vCPUs (AMD EPYC).", "r²SCAN+rVV10 relaxation in VASP, 6 runs (97 to 102 atoms): 252 to 492 s each on 16 vCPUs (AMD EPYC, Intel Xeon).", "r²SCAN response to a field in VASP, 4 runs (97 to 102 atoms): 477 to 1,339 s each on 16 vCPUs (AMD EPYC, Intel Xeon).", "r²SCAN+rVV10 force constants in VASP, 4 runs (97 to 102 atoms): 557 to 876 s each on 16 vCPUs (AMD EPYC).", "r²SCAN+rVV10 elastic constants in VASP, 6 runs (97 to 102 atoms): 644 to 1,357 s each on 16 vCPUs (AMD EPYC, Intel Xeon).", "HSE06 levels in VASP, 4 runs (97 to 102 atoms): 94 to 210 s each on 16 vCPUs (AMD EPYC, Intel Xeon).", "r²SCAN optical spectrum in VASP, 4 runs (97 to 102 atoms): 314 to 1,259 s each on 16 vCPUs (AMD EPYC, Intel Xeon)."]}